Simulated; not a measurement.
{"formula": "LuMn4P2", "space_group": "P4_2/mnm", "property": "a calculation that gave no result", "of": {"calculation": "a search for hops corrected by DFT", "settings": {"ion": "P", "by": "interstitial", "directions": 1}}, "method": {"name": "a search for hops corrected by DFT, for the crystal as relaxed in r²SCAN", "program": "UPET 0.3.1, and the DFT code"}, "notes": ["The remaining notes are on the crystal's structure and ground state.", "r²SCAN can give a metal moments that are too large, or that the real one lacks, and can choose the wrong order."], "structure": {"cell": {"a": 7.238, "c": 3.742}, "sites": [["Lu", "2a", 0, 0, 0], ["Mn", "8i", 0.1579, 0.5881, 0], ["P", "4f", 0.2912, 0.2912, 0]], "relaxed_in": "r²SCAN", "starting_structure": "a calculated one, made by putting other elements into a structure from the Materials Project or the Crystallography Open Database and relaxing it with the learned potential PET-OMat"}, "ground_state": {"method": "r²SCAN", "program": "dft", "energy_above_hull_meV_per_atom": 39, "magnetic_order": "antiferromagnetic"}, "notes_on_the_results": {"notes": ["No barrier is given for interstitial P, since DFT didn't settle the saddle in 10 steps from the learned potential's structure. The search ran in the learned potential PET-OMat, in a supercell of 56 atoms that repeats every 10.2 Å, with the crystal's lattice held. The interstitial is neutral, since the crystal is a metal. As the potential relaxes it in this supercell, without DFT, the interstitial can rest in several forms. Form A is a pair of P atoms 2.15 Å apart that share one P site. Form B, which is 0.02 eV higher, is a pair of P atoms 2.23 Å apart that share one P site. Form C, which is 0.03 eV higher, is at (0.01, 0.43, 0.00), with 5 Mn at 2.03 to 2.35 Å, 1 more Mn at 2.59 Å, 1 Lu at 3.02 Å, 1 P at 2.45 Å and 1 more P at 2.90 Å. Form D, which is 0.42 eV higher, is at (0.00, 0.00, 0.50), with 4 Mn at 2.43 Å, 2 Lu at 2.44 Å and 2 P at 2.41 Å. In r²SCAN, form B is the lowest, and form A is 0.48 eV higher and form C is 0.58 eV higher. Energies are counted from the interstitial's lowest form, and the potential's values, in the same supercell, are in brackets. Those values, all of the potential's other figures below and the lengths of the hops come from structures that the potential relaxed and DFT didn't. The potential's figures are counted from its own lowest form, which it puts 0.03 eV below the one that is lowest in r²SCAN. The interstitial's hops calculated in r²SCAN are one from form A to form C, in which 2 atoms move together, by 1.85 and 0.86 Å, with its saddle at 0.88 eV (0.23); one from form C to form C, of 1.06 Å, at 1.20 eV (0.06). DFT's steps broke off before they had settled the saddle at 0.88 eV, so that energy is only the last step's, and is no result. The potential's own energies, on structures that it relaxed and DFT didn't, give 0.23 eV in this supercell. DFT has no energy for the saddle that limits the path, so none of its figures counts as a value. In the supercell the potential has 0.23 eV for the saddle that limits its own easiest path, and on the same structures, with no atom moved, a second potential, MACE-MPA-0, has 0.28 eV."]}, "run_times": {"this_calculation": ["The learned potential PET-OMat, relaxations and nudged elastic bands for an interstitial's hops, then single points of the smaller cell in MACE-MPA-0 (57 atoms, at least 16 paths, minima and saddles relaxed again with 281 atoms): 34 min on 16 vCPUs (AMD EPYC).", "The learned potential PET-OMat, finite-difference Hessian to precondition DFT's steps, 5 runs (57 atoms): 37 to 41 s each on 4 vCPUs (AMD EPYC), summing to 3.2 min.", "r²SCAN single point, 27 runs (57 atoms, 75 k-points, spin-polarised): 2.7 to 16 min each on 16 vCPUs, summing to 2.8 h.", "Together these used 55 vCPU-hours."]}}